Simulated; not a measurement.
{"series": "Binding of L, with a charge of −4, to give Ni(II) with 1 × L, at a net charge of −2", "what_changes": "the ligand L", "about": "These values are gathered from the members' own records, and the series may have further members that aren't given here. A pair of members is compared in the methods that have both. The methods disagree on it if two put it in opposite orders, each by more than any stated margin, and it's otherwise too close to tell if one is within that margin. Signs are counted likewise. A percentage is null where the mean size is within the margin. Agreement between methods doesn't show that they're right.", "quantities": [{"quantity": "log₁₀ K of binding, with 12 outer waters", "methods_and_checks": ["Single points in def2-TZVPD and SMD water, with any CCSD(T) in a local approximation (DLPNO) and near its basis limit, on B3LYP-D4's structures and vibrations of the lowest forms that a learned potential proposed, at 25 °C. Any CCSD(T) has ωB97M-V's outer waters. All methods share their arrangements, which scatter by about 6 kJ/mol a solute, so small differences between members may be chance. Against 553 binding constants that were measured, or follow from measured constants, ωB97M-V's values with 12 outer waters were 2.5 powers of ten off on average (50% of their mean size), with a mean error of +1.8. The other methods' average misses were: PBE0-D3(BJ) 3.3, r²SCAN-D4 2.9, CCSD(T) 2.5 (on 131). Between like-charged cases that differ only in the ion or the ligand, the 2741 changes were off by 67% of their measured mean size, and 92% of the 1754 of a power of ten or more had the right sign. Within one oxidation state, the 2708 changes were off by 67% of their measured mean size, and 92% of the 1736 of a power of ten or more had the right sign. The check of ωB97M-V, whose marks were 2 powers of ten, 50% and 85%, was missed."], "members": [{"member": "1-hydroxyethane-1,1-diphosphonate, as C₂H₄O₇P₂⁴⁻", "note": "[Ni(H₂O)₆]²⁺ + C₂H₄O₇P₂⁴⁻ ⇌ [Ni(C₂H₄O₇P₂)(H₂O)₄]²⁻ + 2 H₂O.", "ωB97M-V": 12.8, "PBE0-D3(BJ)": 14.8, "r²SCAN-D4": 13.5}, {"member": "ethylenediaminetetraacetate, as C₁₀H₁₂N₂O₈⁴⁻", "note": "[Ni(H₂O)₆]²⁺ + C₁₀H₁₂N₂O₈⁴⁻ ⇌ [Ni(C₁₀H₁₂N₂O₈)(H₂O)]²⁻ + 5 H₂O. Its record lists a doubt.", "ωB97M-V": 32.8, "PBE0-D3(BJ)": 36.9, "r²SCAN-D4": 37.1}, {"member": "pyrophosphate, as P₂O₇⁴⁻", "note": "[Ni(H₂O)₆]²⁺ + P₂O₇⁴⁻ ⇌ [Ni(P₂O₇)(H₂O)₄]²⁻ + 2 H₂O.", "ωB97M-V": 14.0, "PBE0-D3(BJ)": 15.0, "r²SCAN-D4": 14.3}], "agreement": {"margin": 0.5, "all methods": {"on_each_member's_sign": {"agree": 3, "disagree": 0}, "on_each_pair's_order": {"agree": 2, "disagree": 0, "too_close_to_tell": 1}}, "PBE0-D3(BJ) against ωB97M-V": {"on_each_member's_sign": {"agree": 3, "disagree": 0}, "on_each_pair's_order": {"agree": 2, "disagree": 0, "too_close_to_tell": 1}, "mean_difference": 2.37, "mean_absolute_difference_as_percent_of_the_mean_size": 11.9, "mean_absolute_difference_in_changes_between_members_as_percent_of_their_mean_size": 15.5}, "r²SCAN-D4 against ωB97M-V": {"on_each_member's_sign": {"agree": 3, "disagree": 0}, "on_each_pair's_order": {"agree": 3, "disagree": 0}, "mean_difference": 1.77, "mean_absolute_difference_as_percent_of_the_mean_size": 8.9, "mean_absolute_difference_in_changes_between_members_as_percent_of_their_mean_size": 20.0}}}, {"quantity": "log₁₀ K of binding, with no outer waters", "methods_and_checks": ["Single points in def2-TZVPD and SMD water, with any CCSD(T) in a local approximation (DLPNO) and near its basis limit, on B3LYP-D4's structures and vibrations of the lowest forms that a learned potential proposed, at 25 °C. Each species' form was chosen by ωB97M-V, allowing for outer waters, and so needn't be its lowest without them, or in another method. Against 553 binding constants that were measured, or follow from measured constants, ωB97M-V's values with no outer waters were 9.3 powers of ten off on average (185% of their mean size), with a mean error of +9.3. The other methods' average misses were: PBE0-D3(BJ) 10.0, r²SCAN-D4 10.1, LC-ωPBE-D3(BJ) 10.4, CCSD(T) 9.1 (on 188). Between like-charged cases that differ only in the ion or the ligand, the 2741 changes were off by 121% of their measured mean size, and 93% of the 1754 of a power of ten or more had the right sign. Within one oxidation state, the 2708 changes were off by 120% of their measured mean size, and 93% of the 1736 of a power of ten or more had the right sign. The check of ωB97M-V, whose marks were 2 powers of ten, 50% and 85%, was missed."], "members": [{"member": "1-hydroxyethane-1,1-diphosphonate, as C₂H₄O₇P₂⁴⁻", "note": "[Ni(H₂O)₆]²⁺ + C₂H₄O₇P₂⁴⁻ ⇌ [Ni(C₂H₄O₇P₂)(H₂O)₄]²⁻ + 2 H₂O.", "ωB97M-V": 29.6, "PBE0-D3(BJ)": 31.2, "r²SCAN-D4": 31.6, "LC-ωPBE-D3(BJ)": 30.8}, {"member": "ethylenediaminetetraacetate, as C₁₀H₁₂N₂O₈⁴⁻", "note": "[Ni(H₂O)₆]²⁺ + C₁₀H₁₂N₂O₈⁴⁻ ⇌ [Ni(C₁₀H₁₂N₂O₈)(H₂O)]²⁻ + 5 H₂O. Its record lists a doubt.", "ωB97M-V": 45.2, "PBE0-D3(BJ)": 46.2, "r²SCAN-D4": 46.7, "LC-ωPBE-D3(BJ)": 49.3}, {"member": "pyrophosphate, as P₂O₇⁴⁻", "note": "[Ni(H₂O)₆]²⁺ + P₂O₇⁴⁻ ⇌ [Ni(P₂O₇)(H₂O)₄]²⁻ + 2 H₂O.", "ωB97M-V": 28.6, "PBE0-D3(BJ)": 29.6, "r²SCAN-D4": 30.6, "LC-ωPBE-D3(BJ)": 29.3}], "agreement": {"margin": 0.5, "all methods": {"on_each_member's_sign": {"agree": 3, "disagree": 0}, "on_each_pair's_order": {"agree": 3, "disagree": 0}}, "PBE0-D3(BJ) against ωB97M-V": {"on_each_member's_sign": {"agree": 3, "disagree": 0}, "on_each_pair's_order": {"agree": 3, "disagree": 0}, "mean_difference": 1.2, "mean_absolute_difference_as_percent_of_the_mean_size": 3.5, "mean_absolute_difference_in_changes_between_members_as_percent_of_their_mean_size": 3.6}, "r²SCAN-D4 against ωB97M-V": {"on_each_member's_sign": {"agree": 3, "disagree": 0}, "on_each_pair's_order": {"agree": 3, "disagree": 0}, "mean_difference": 1.83, "mean_absolute_difference_as_percent_of_the_mean_size": 5.3, "mean_absolute_difference_in_changes_between_members_as_percent_of_their_mean_size": 3.0}, "LC-ωPBE-D3(BJ) against ωB97M-V": {"on_each_member's_sign": {"agree": 3, "disagree": 0}, "on_each_pair's_order": {"agree": 3, "disagree": 0}, "mean_difference": 2.0, "mean_absolute_difference_as_percent_of_the_mean_size": 5.8, "mean_absolute_difference_in_changes_between_members_as_percent_of_their_mean_size": 20.5}}}, {"quantity": "the product's shortest bond from the centre to that ligand, in Å", "methods_and_checks": ["B3LYP-D4 in C-PCM water, with no outer waters. Each species' form was chosen by ωB97M-V, allowing for outer waters, and so needn't be its lowest without them, or in another method."], "members": [{"member": "1-hydroxyethane-1,1-diphosphonate, as C₂H₄O₇P₂⁴⁻", "note": "In [Ni(C₂H₄O₇P₂)(H₂O)₄]²⁻.", "B3LYP-D4": 2.038}, {"member": "ethylenediaminetetraacetate, as C₁₀H₁₂N₂O₈⁴⁻", "note": "In [Ni(C₁₀H₁₂N₂O₈)(H₂O)]²⁻.", "B3LYP-D4": 2.051}, {"member": "pyrophosphate, as P₂O₇⁴⁻", "note": "In [Ni(P₂O₇)(H₂O)₄]²⁻.", "B3LYP-D4": 2.043}]}]}